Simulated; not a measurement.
{"formula": "Sc6ZrAl", "space_group": "Cmmm", "property": "Bader charges", "method": {"name": "r²SCAN, with Bader's analysis of an all-electron density by linearised augmented plane waves (LAPW), on the structure that was relaxed by PAW", "program": "The DFT code, after a first analysis in the DFT code", "known_error": "LAPW is used since a first analysis by PAW showed a very flat density between the atoms. There a small change of the density can create, remove or multiply the electrons outside the atoms, and the DFT code warns that even a small error or strain can change an atom's charge by over 1 e. We give no figure for LAPW's own error, and these values are for one functional, one volume and one k-mesh, and for its default basis. A larger basis can still change or remove a faint maximum."}, "notes": ["Sites are numbered by element in the order of the structure's list, and are given only where an element's atoms differ by 0.05 e or more.", "A Bader charge is not an oxidation state: in a salt it's usually smaller, and in an alloy it also counts how the atoms share the space.", "Our own script averages the atoms' charges, and gives any maximum of the density on a bond between two like atoms of a non-metal or metalloid to those atoms.", "Electrons between the atoms, as in an electride, count as an atom's unless the density has a maximum there."], "caution": "The crystal's structure or ground state is in some doubt; see the notes after the results.", "structure": {"cell": {"a": 7.992, "b": 9.833, "c": 4.743}, "sites": [["Sc", "4e", 0.25, 0.25, 0], ["Sc", "4h", 0.2785, 0, 0.5], ["Sc", "4j", 0, 0.2232, 0.5], ["Zr", "2a", 0, 0, 0], ["Al", "2b", 0.5, 0, 0]], "relaxed_in": "r²SCAN", "starting_structure": "a calculated one from the Alexandria database"}, "values": {"mean_charges_e": {"Sc": 0.79, "Zr": -2.31, "Al": -2.33}, "charges_of_unlike_sites_e": {"Sc1": 0.84, "Sc2": 1.03, "Sc3": 0.51}, "mean_basin_volumes_Å3": {"Sc": 17.5, "Zr": 42.3, "Al": 38.2}, "electrons_outside_the_atoms_per_formula_unit": 0.11}, "ground_state": {"method": "r²SCAN", "program": "dft", "energy_above_hull_meV_per_atom": 102, "magnetic_order": "antiferromagnetic"}, "notes_on_the_results": {"notes": ["The density has maxima away from the nuclei, whose 0.11 electrons per formula unit belong to no atom.", "The cell's one such maximum is faint: on the way to a nearby nucleus the density falls by only 0.095%. The charges of a formula unit's atoms add up to the electrons outside the atoms, and so depend on it too.", "A run by PAW on the same build, with a cutoff of 700 eV, has 0.10 electrons per formula unit outside the atoms, and the same charges within 0.03 e.", "The LAPW run was spin-polarised, and its cell of 8 atoms ended with an absolute magnetisation of 2.65 μB, for the first analysis's 2.60.", "The remaining notes are on the crystal's structure and ground state.", "DFT often gives a metal weak moments that the real one lacks, so this one's may not be real."]}, "run_times": {"this_property": ["r²SCAN single point with Bader charges, 2 runs (8 atoms, 480 k-points, spin-polarised): 51 to 71 s each on 16 vCPUs (AMD EPYC).", "r²SCAN all-electron LAPW single point with Bader charges (8 atoms, 480 k-points, spin-polarised): 8.8 min on 4 vCPUs (Intel Xeon).", "r²SCAN single point with Bader charges (8 atoms, 480 k-points, spin-polarised, 700 eV cutoff): 3.1 min on 4 vCPUs (Intel Xeon).", "Together these used 80 vCPU-minutes."]}}